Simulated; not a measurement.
{"formula": "LiRa4Bi3O12", "space_group": "Im-3m", "property": "relaxed structure and formation energy", "method": {"name": "r²SCAN", "program": "dft", "known_error": "On oxides and halides in our tests, it missed measured formation enthalpies by 0.07 eV per atom and volumes by 1% on average."}, "notes": ["A learned potential took the relaxation's first steps, and DFT finished it. No distortion of lower symmetry was looked for, except any that an order of spins or orbitals brings, so the crystal may be unstable against one.", "The values with spin–orbit coupling rest on a further run, with no atom moved. All the others leave it out. In our tests on four compounds of Pb, formation energies lay 0.12 eV per atom below measured enthalpies on average without the coupling, and 0.03 below with it.", "The hull is built from a list of measured and predicted phases of these elements, in the same method. Most of those were relaxed by a learned potential and then loosely by DFT, which in a few left the potential's cell as it was.", "Without spin–orbit coupling, which lowers free atoms of Tl, Pb, Bi and Po, the cohesive energy is too high.", "A label such as O1 counts that element's sites, in the structure's order.", "The formation energy is relative to bcc Li, bcc Ra, rhombohedral Bi and O₂ molecules.", "Our list of phases has no other structure of this formula, so none was compared.", "Nearly all the compounds of Ra from which the hull is built are copies of like elements' compounds, so a missing competing phase is likelier than usual.", "Radium has no stable isotope, so this crystal is radioactive."], "caution": "Some of these results are doubtful; see the notes after them.", "structure": {"cell": {"a": 8.614}, "sites": [["Li", "2a", 0, 0, 0], ["Ra", "8c", 0.25, 0.25, 0.25], ["Bi", "6b", 0, 0.5, 0.5], ["O", "12d", 0.25, 0, 0.5], ["O", "12e", 0.2652, 0, 0]], "relaxed_in": "r²SCAN", "before_relaxation": {"source": "a guess, made by putting other elements into another crystal's structure, with its cell estimated from like compounds, by learned potentials and a fit to DFT's volumes", "space_group": "Im-3m", "cell": {"a": 8.655}, "sites": [["Li", "2a", 0, 0, 0], ["Ra", "8c", 0.25, 0.25, 0.25], ["Bi", "6b", 0, 0.5, 0.5], ["O", "12d", 0.25, 0, 0.5], ["O", "12e", 0.2628, 0, 0]]}}, "values": {"formation_energy_eV_per_atom": -1.945, "energy_above_hull_meV_per_atom": 0, "cohesive_energy_eV_per_atom": 4.36, "band_gap_eV": 0.86, "density_g_per_cm3": 8.99, "volume_Å3_per_atom": 15.98, "magnetic_order": "none", "formation_energy_with_spin_orbit_eV_per_atom": -1.874, "band_gap_with_spin_orbit_eV": 0.89, "dimensions_of_bonding": 3, "is_polar": false, "nearest_neighbours_Å": {"Bi–O": 2.02, "Li–O": 2.28, "Ra–O": 3.05}, "neighbours": {"Li": "6 O at 2.28 Å [LiO₆ octahedron]", "Ra": "12 O at 3.05 Å [RaO₁₂ cuboctahedron]", "Bi": "6 O (2 at 2.02 and 4 at 2.15 Å) [BiO₆ octahedron]", "O1": "2 Bi at 2.15 Å (180° apart) and 4 Ra at 3.05 Å", "O2": "1 Bi at 2.02 Å, 1 Li at 2.28 Å and 4 Ra at 3.05 Å"}, "shortest_distances_of_other_pairs_Å": {"Li–Ra": 3.73, "Ra–Bi": 3.73}, "lowest_mixture_of_other_formulas": [{"formula": "RaBiO3", "space_group": "R-3", "share_of_atoms": 0.667, "formation_energy_eV_per_atom": -1.94, "structure_is_by_analogy": true}, {"formula": "RaO2", "space_group": "I4/mmm", "share_of_atoms": 0.2, "formation_energy_eV_per_atom": -1.966, "structure_is_by_analogy": true}, {"formula": "Li3BiO4", "space_group": "P4_2/mnm", "share_of_atoms": 0.133, "formation_energy_eV_per_atom": -1.675, "structure_is_from": "the Materials Project"}], "energy_above_that_mixture_meV_per_atom": -34}, "notes_on_the_results": {"notes": ["Through its 6 O, Li shares faces with 8 Ra, and corners with 6 Bi. Through its 12 O, Ra shares faces with 2 Li, 6 Ra and 6 Bi, and corners with 12 Ra. Through its 6 O, Bi shares faces with 8 Ra, and corners with 2 Li and 4 Bi (Bi–O–Bi 180°).", "The relaxed crystal is itself among the listed phases, one built by analogy with a form of LiBa₄Bi₃O₁₂.", "No moments survive from a start with parallel spins.", "Whether the band gap is direct is left open, since the calculated cell is nearly 4 copies of a smaller one, whose bands it folds together.", "Spin–orbit coupling changes the gap by at most a third, and on average narrows the direct gaps by under a third of the least one, so the bands are taken not to be inverted by it.", "At its size, the gap in r²SCAN is typically 20 to 40% too narrow, by our tests, and can be under half the real one."]}, "run_times": {"relaxation_and_ground_state": ["The learned potential PET-MAD, first guess at the structure, which DFT may not use (20 atoms): 14 s on 4 vCPUs (Intel Xeon).", "r²SCAN single point, 3 runs (20 atoms): from 17 s (32 k-points) to 43 s (3×3×3 k-mesh, spin-polarised) on 4 vCPUs (Intel Xeon), summing to 83 s.", "r²SCAN relaxation (20 atoms, 4×4×4 k-mesh, 3 steps): 44 s on 4 vCPUs (Intel Xeon).", "r²SCAN single point with band energies (20 atoms, 5×5×5 k-mesh, bands at 33 k-points): 12 s on 16 vCPUs (Intel Xeon).", "r²SCAN single point with band energies (20 atoms, 5×5×5 k-mesh, bands at 11 k-points): 29 s on 4 vCPUs (Intel Xeon).", "r²SCAN+SOC single point with band energies, 2 runs (20 atoms, 32 k-points): 87 s (bands at 7 k-points) and 5.1 min (with a search for the band edges over many further k-points) on 16 vCPUs (Intel Xeon).", "Together these used 2.0 vCPU-hours."]}}